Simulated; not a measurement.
{"subject": "Segregation of S in place of Al to the coincidence interface of NiAl(110) with two sheets of graphene", "series": ["Guests in place of Al at the coincidence interface of NiAl(110) with two sheets of graphene, in which the guest changes", "S in place of Al at the interfaces of NiAl (CsCl type), in which the other material or the faces that meet changes"], "method": "Plane-wave PAW r²SCAN+rVV10, at a cutoff of 480 eV, with no spin–orbit coupling, zero-point energy or entropy. The periodic cell has 188 sites and one guest for every 1.04 nm² of the interface, 8.6 Å from its images. Its size is fixed, and its second interface, whose atoms are held, is 13.7 Å away across the NiAl. The learned potential PET-MAD proposed forms at the interface from 59 starts. r²SCAN+rVV10 relaxed 16 of those forms, mostly the likeliest to be lowest. The perfect crystal, in a cell of 128 sites, was searched likewise. Throughout, the perfect crystal included, the guest replaces one Al atom. It may prefer another sort of site, which isn't compared here. A guest beside a vacancy wasn't tried, and a large one may lie lower there. Nor was it tried on the sites of the C or inside that, where it may lie lower. Relaxations ran to 0.015 eV/Å, looser than the program's default, on 5 k-points with a Gaussian smearing of 0.25 eV. Each energy is a single point on 29 k-points, at a smearing of 0.15 eV, with a search for lower electronic states, extrapolated to no smearing. In those the program solves a few k-points and interpolates to the rest, which isn't its default, and the search's trials take a coarser mesh. The other cells' meshes are about as dense. The other methods are such single points on r²SCAN+rVV10's lowest structures, scaled to their own volume of NiAl: rev-vdW-DF2 (390 eV, lengths × 1.0083) and RPBE+D4 (390 eV, lengths × 0.9979). Neighbours are an element's atoms up to 1.25 times as far as its nearest. A segregation energy is a form's energy less that of the guest's lowest form in the perfect crystal, so a negative one means that the interface binds it. Whether the guest would dissolve or precipitate isn't tested.", "known_errors": "In our tests on 6 cases at interfaces, twice the area moved the lowest segregation energy by 0.04 eV on average (8% of the mean size, and at most 0.11 eV), and the change in the work of separation by 0.07 eV on average (8% of the mean size, and at most 0.18 eV). Harder searches on other potentials found a form over 0.05 eV lower, in the bulk or at the interface, in none of 20 random cases, and on the faces in 4 of 20. None of those tests had a compound wire or SiO2. ", "lab_check": "Too few measurements could be compared to pass or fail our segregation energies at interfaces. Against the only one, a loosely measured enthalpy at Al's interface with Al₂O₃, r²SCAN bound the guest too weakly, by 57% of the measured size.", "clean_interface": {"method": "r²SCAN+rVV10", "surface_cells_of_wire_and_partner": [9, 20], "angle_between_their_shortest_lattice_vectors_deg": 30.0, "wire_strain_percent": 0, "partner_principal_strains_percent": [0.8, -1.2], "wire_thickness_A": 13.7, "partner_thickness_A": 7.0, "wire_atoms_in_a_full_layer": 18, "wire_atoms_added_at_the_interface": 0, "wires_outer_layers": [{"atoms": 18, "spacing_from_the_partners_first_layer_A": 3.64}], "pairs_across_the_interface": {"Al-C": {"shortest_A": 3.58}, "Ni-C": {"shortest_A": 3.73}}, "work_of_separation_J_m2": 0.39, "work_of_parting_one_layer_within_the_wire_J_m2": 4.08, "found_by": "learned potentials' searches over translations and the number of the wire's formula units, with the lowest forms relaxed in r²SCAN+rVV10. The orientation and termination were chosen, and the interface was kept sharp."}, "in_the_perfect_crystal": [{"form": "in place of Al", "r²SCAN+rVV10": {"site_without_the_guest": {"neighbours": "8 Ni at a mean 2.47 Å and 6 Al at a mean 2.86 Å", "Voronoi_volume_A3": 11.7}, "guest_to_neighbours_A": {"Ni": [2.28, 2.3, 2.41, 2.42, 2.44, 2.46, 2.64, 2.68], "Al": [2.79, 2.8, 2.9, 2.94, 3.03, 3.04]}, "guest_Voronoi_volume_A3": 11.5, "largest_move_of_the_host_A": 0.07, "guest_Bader_charge_e": -0.78}}], "at_the_interface": [{"form": "in place of Al, 1.3 Å from the plane", "such_places_per_nm2": 0.96, "r²SCAN+rVV10": {"site_without_the_guest": {"neighbours": "6 Ni at a mean 2.50 Å and 4 Al at a mean 2.88 Å", "Voronoi_volume_A3": 16.5}, "guest_off_that_site_A": 0.92, "guest_to_neighbours_A": {"Ni": [2.2, 2.2, 2.46], "Al": [2.3]}, "guest_Voronoi_volume_A3": 17.7, "largest_move_of_the_host_A": 0.21, "guest_Bader_charge_e": -1.0, "segregation_energy_eV": -2.03}}, {"form": "in place of Al, 1.3 Å from the plane", "such_places_per_nm2": 1.92, "r²SCAN+rVV10": {"site_without_the_guest": {"neighbours": "6 Ni at a mean 2.50 Å and 4 Al at a mean 2.88 Å", "Voronoi_volume_A3": 16.5}, "guest_off_that_site_A": 0.93, "guest_to_neighbours_A": {"Ni": [2.2, 2.2, 2.46], "Al": [2.3]}, "guest_Voronoi_volume_A3": 17.6, "largest_move_of_the_host_A": 0.21, "guest_Bader_charge_e": -1.0, "segregation_energy_eV": -2.03}}, {"form": "in place of Al, 1.3 Å from the plane", "such_places_per_nm2": 0.96, "r²SCAN+rVV10": {"site_without_the_guest": {"neighbours": "6 Ni at a mean 2.51 Å and 4 Al at a mean 2.88 Å", "Voronoi_volume_A3": 16.6}, "guest_off_that_site_A": 0.93, "guest_to_neighbours_A": {"Ni": [2.2, 2.2, 2.47], "Al": [2.3]}, "guest_Voronoi_volume_A3": 17.7, "largest_move_of_the_host_A": 0.22, "guest_Bader_charge_e": -1.0, "segregation_energy_eV": -2.02}}, {"form": "in place of Al, 1.3 Å from the plane", "such_places_per_nm2": 1.92, "r²SCAN+rVV10": {"site_without_the_guest": {"neighbours": "6 Ni at a mean 2.51 Å and 4 Al at a mean 2.88 Å", "Voronoi_volume_A3": 16.6}, "guest_off_that_site_A": 0.92, "guest_to_neighbours_A": {"Ni": [2.2, 2.2, 2.47], "Al": [2.3]}, "guest_Voronoi_volume_A3": 17.6, "largest_move_of_the_host_A": 0.21, "guest_Bader_charge_e": -1.0, "segregation_energy_eV": -2.02}}, {"form": "in place of Al, 1.3 Å from the plane (the roomiest site)", "such_places_per_nm2": 1.92, "r²SCAN+rVV10": {"site_without_the_guest": {"neighbours": "6 Ni at a mean 2.51 Å and 4 Al at a mean 2.88 Å", "Voronoi_volume_A3": 16.6}, "guest_off_that_site_A": 0.92, "guest_to_neighbours_A": {"Ni": [2.2, 2.2, 2.46], "Al": [2.3]}, "guest_Voronoi_volume_A3": 17.6, "largest_move_of_the_host_A": 0.2, "guest_Bader_charge_e": -1.0, "segregation_energy_eV": -2.02}}, {"form": "in place of Al, 1.3 Å from the plane", "such_places_per_nm2": 0.96, "r²SCAN+rVV10": {"site_without_the_guest": {"neighbours": "6 Ni at a mean 2.50 Å and 4 Al at a mean 2.88 Å", "Voronoi_volume_A3": 16.6}, "guest_off_that_site_A": 0.93, "guest_to_neighbours_A": {"Ni": [2.2, 2.2, 2.47], "Al": [2.3]}, "guest_Voronoi_volume_A3": 17.5, "largest_move_of_the_host_A": 0.21, "guest_Bader_charge_e": -1.0, "segregation_energy_eV": -2.02}}, {"form": "in place of Al, 3.8 Å from the plane (the tightest site)", "such_places_per_nm2": 1.92, "r²SCAN+rVV10": {"site_without_the_guest": {"neighbours": "8 Ni at a mean 2.45 Å and 6 Al at a mean 2.88 Å", "Voronoi_volume_A3": 11.5}, "guest_off_that_site_A": 0.52, "guest_to_neighbours_A": {"Ni": [2.12, 2.12, 2.4, 2.4, 2.41, 2.41], "Al": [2.7, 2.71, 2.97, 2.98, 3.26, 3.26]}, "guest_Voronoi_volume_A3": 11.3, "largest_move_of_the_host_A": 0.15, "guest_Bader_charge_e": -0.84, "segregation_energy_eV": -0.47}}], "lowest_form": {"segregation_energy_eV": {"r²SCAN+rVV10": -2.03, "rev-vdW-DF2": -1.71, "RPBE+D4": -1.71}, "agreement": "The methods agree on the sign. In r²SCAN+rVV10, rev-vdW-DF2 and RPBE+D4 the interface binds the guest. They span 0.32 eV, or 16% of the largest."}, "cohesion": {"method": "The cell is parted between its two materials by 13 Å of vacuum, with a dipole correction, and relaxed. The change in the work of separation is the guest's energy on the faces less that in its lowest form at the interface (Rice and Wang's measure), so a positive one strengthens it and a negative one embrittles it. This is ideal brittle parting, with no plasticity, and it matters only as far as the guest gathers there. r²SCAN+rVV10 relaxed 2 of the potential's forms on the faces. The two materials stay joined at the cell's second interface.", "lab_check": "This sort missed its lab check, of the sign of a guest's effect on adhesion. With the guest in the lowest form that counted on either face, r²SCAN (in some cases r²SCAN+rVV10) had the right sign in 12 of 13 cases where it lowers a measured adhesion, and in 6 of 11 where it raises one (3 of 11 before we found values on oxides' faces unsound, and stopped counting them). With the guest kept on the wire's face those were 9 of 13 and 9 of 11. Most of the measurements are loose, and a bare face can be far more reactive than a real one.", "with_the_guest_on_the_face_of_the_wire": {"form": "in place of Al, 0.7 Å beyond the outermost plane of the face of NiAl", "r²SCAN+rVV10": {"site_without_the_guest": {"neighbours": "6 Ni at a mean 2.51 Å and 4 Al at a mean 2.89 Å"}, "guest_off_that_site_A": 1.13, "guest_to_neighbours_A": {"Ni": [2.21, 2.21, 2.74], "Al": [2.27]}, "largest_move_of_the_host_A": 0.22, "guest_Bader_charge_e": -1.0, "change_in_work_function_eV": -0.03, "segregation_energy_eV": -2.06}, "change_in_work_of_separation_eV_per_guest": {"r²SCAN+rVV10": -0.03, "rev-vdW-DF2": -0.03, "RPBE+D4": -0.01}, "at_this_coverage": {"r²SCAN+rVV10": {"J_m2": 0.0, "percent_of_the_clean_work": -1.2}}, "agreement": "In r²SCAN+rVV10, rev-vdW-DF2 and RPBE+D4 the value is within 0.05 eV of zero."}, "with_the_guest_on_the_face_of_the_other_material": "No form there counted, so there's no value, though that parting may be the easier one."}, "structure": {"about": "The lowest form at the interface, relaxed in r²SCAN+rVV10, in Å, from the guest outwards. The interface is normal to z.", "cell": [[8.573, 0.0, 0.0], [0.0, 12.123, 0.0], [-4.121, 0.0, 20.717]], "atoms": "S 0.00 0.00 0.00; Ni -0.57 2.02 -0.64; Ni -0.57 -2.02 -0.63; Al -2.26 0.00 -0.43; Ni -0.51 0.00 -2.41; Ni 2.25 2.05 -0.64; Ni 2.25 -2.05 -0.64; C 0.00 0.02 3.15; Al 0.84 2.04 -2.57; Al 0.84 -2.04 -2.57; Ni 2.26 0.00 -2.57; C 0.72 -1.19 3.14; C 0.72 1.23 3.14; C -1.42 0.02 3.14; Al 3.61 0.00 -0.46; Al -2.06 -2.01 -2.52; Al -2.06 2.01 -2.52; C 0.00 -2.41 3.12; C 0.00 2.44 3.12; C 2.14 -1.19 3.12; C -2.14 -1.19 3.13; C 2.14 1.23 3.12; C -2.14 1.23 3.13; Ni -3.56 2.04 -0.64; Ni -3.56 -2.04 -0.64; Al 0.80 4.07 -0.47; Al 0.80 -4.07 -0.47; C -1.42 -2.41 3.12; C -1.42 2.44 3.12; C 2.86 0.02 3.12; Ni -3.50 0.00 -2.57; Al -2.06 -4.02 -0.46; Al -2.06 4.02 -0.46; Al 0.80 0.00 -4.54; Ni -0.63 4.01 -2.55; Ni -0.63 -4.01 -2.55; C 0.72 -3.62 3.11; C 0.72 3.66 3.11; C 2.86 -2.41 3.11; C 2.86 2.44 3.11; C -3.57 -1.19 3.12; C -3.57 1.23 3.12; Al 3.65 -2.03 -2.57; Al 3.65 2.03 -2.57; Al -2.02 0.00 -4.52; Ni -0.63 -2.03 -4.54; Ni -0.63 2.03 -4.54; C -2.14 -3.62 3.11; C 2.14 -3.62 3.11; C -2.14 3.66 3.11; C 2.14 3.66 3.11; C -4.29 0.02 3.12; Ni 2.24 4.06 -2.58; Ni 2.24 -4.06 -2.58; Al 3.64 -4.06 -0.45; Al 3.65 4.06 -0.45; Ni 2.24 2.03 -4.58; Ni 2.24 -2.03 -4.59; C 0.00 -4.83 3.10; C 0.00 4.87 3.10; C -4.29 -2.41 3.11; C -4.29 2.44 3.11; Al 3.66 0.00 -4.58; C -1.42 -4.83 3.10; Ni -3.49 4.04 -2.56; Ni -3.49 -4.04 -2.56; C -1.42 4.87 3.10; C -3.57 -3.62 3.11; C -3.57 3.66 3.11; Ni -0.65 6.06 -0.64; Al 0.80 4.05 -4.58; Al 0.80 -4.05 -4.58; C 2.86 -4.83 3.10; Al -2.05 -4.04 -4.57; Al -2.05 4.04 -4.57; C 2.86 4.87 3.10; Ni 2.23 6.06 -0.65; C -0.68 -1.21 6.45; C -0.68 1.21 6.45; C -1.40 0.00 6.45; C 0.75 -1.21 6.45; C 0.75 1.21 6.45; Ni -0.63 0.00 -6.58; C 1.46 0.00 6.45; Al 0.78 6.06 -2.56; C 0.72 -6.04 3.10; Al -2.05 6.06 -2.56; Al 0.80 2.02 -6.58; Al 0.80 -2.02 -6.58; Ni 2.23 0.00 -6.60; Ni -3.47 -6.06 -0.63; C -1.40 -2.42 6.45; C -1.40 2.43 6.45; C -2.82 0.00 6.45; C 1.46 -2.42 6.45; C 1.46 2.43 6.45; C 2.89 0.00 6.45; C 2.14 -6.04 3.10; C -2.14 -6.04 3.10; Al 3.67 4.04 -4.58; Al 3.67 -4.04 -4.58; Ni 5.10 -2.01 -4.56; Ni 5.10 2.01 -4.56; C -4.29 -4.83 3.10; Al -2.05 -2.02 -6.58; Al -2.05 2.02 -6.58; C -4.29 4.87 3.10; C -0.68 -3.64 6.45; C -0.68 3.64 6.45; C 0.75 -3.64 6.45; C 0.75 3.64 6.45; C -2.82 -2.42 6.45; C -2.82 2.43 6.45; C -3.54 -1.21 6.45; C -3.54 1.21 6.45; C 2.89 -2.42 6.45; C 2.89 2.43 6.45; Al 3.67 6.06 -2.55; Ni -0.63 -6.06 -4.58; C -3.57 -6.04 3.10; Ni -0.63 4.05 -6.61; Ni -0.63 -4.05 -6.61; Al 3.67 2.02 -6.59; Al 3.67 -2.02 -6.59; Ni 2.23 6.06 -4.57; Ni 2.23 4.04 -6.60; Ni 2.23 -4.04 -6.61; C -1.40 -4.85 6.45; C -1.40 4.85 6.45; C 1.46 -4.85 6.45; C 1.46 4.85 6.45; C -3.54 -3.64 6.45; C -3.54 3.64 6.45; C -4.97 -1.21 6.45; C -4.97 1.21 6.45; Ni 5.10 0.00 -6.59; C -2.82 -4.85 6.45; C -2.82 4.85 6.45; C 2.89 -4.85 6.45; C 2.89 4.85 6.45; Al 0.80 0.00 -8.62; Ni -0.62 2.02 -8.59; Ni -0.62 -2.02 -8.59; Al -2.05 0.00 -8.61; C -0.68 -6.06 6.45; C 0.75 -6.06 6.45; C -4.97 -3.64 6.45; C -4.97 3.64 6.45; Al 0.81 6.06 -6.59; Ni 2.23 2.02 -8.60; Ni 2.23 -2.02 -8.60; Ni 5.09 6.06 -4.56; Al -2.06 6.06 -6.59; Ni 5.10 -4.04 -6.61; Ni 5.10 4.04 -6.61; Al 3.66 0.00 -8.62; C -3.54 -6.06 6.45; Al 0.81 -4.04 -8.62; Al 0.81 4.04 -8.62; Al 3.66 -6.06 -6.59; Al -2.05 -4.04 -8.62; Al -2.05 4.04 -8.62; C -4.97 -6.06 6.45; Ni 5.10 -2.02 -8.60; Ni 5.10 2.02 -8.60; Al 3.66 -4.04 -8.62; Al 3.66 4.04 -8.62; Al -0.46 -2.02 10.01; Al -0.46 2.02 10.01; Ni 0.97 0.00 10.18; Ni -1.89 0.00 10.18; Ni -0.62 -6.06 -8.60; Al -3.31 -2.02 10.00; Al -3.31 2.02 10.00; Ni 2.24 -6.06 -8.60; Ni 0.97 -4.04 10.18; Ni 0.97 4.04 10.18; Ni -1.89 -4.04 10.18; Ni -1.89 4.04 10.18; Ni -4.75 0.00 10.18; Ni 5.09 -6.06 -8.60; Al -0.46 -6.06 10.00; Al -6.17 -2.02 10.00; Al -6.17 2.02 10.00; Ni -4.74 -4.04 10.18; Ni -4.74 4.04 10.18; Al -3.32 -6.06 10.00; Al -6.17 -6.06 10.01"}, "run_times": ["r²SCAN+rVV10 stresses of the perfect crystal, for its lattice, in the DFT code (2 atoms): 11 s on 16 vCPUs (AMD EPYC).", "relaxations with the learned potential PET-MAD, which propose the guest's sites, 3 runs (128 to 188 atoms): 66 to 428 s each on 16 vCPUs (AMD EPYC, Intel Xeon).", "r²SCAN+rVV10 relaxation, 25 runs (128 to 188 atoms): 196 to 5,347 s each on 8 vCPUs (AMD EPYC, Intel Xeon).", "r²SCAN+rVV10 single point, with a search for lower electronic states, in the DFT code, 3 runs (128 to 188 atoms): 189 to 492 s each on 16 vCPUs (AMD EPYC, Intel Xeon).", "rev-vdW-DF2 stresses of the perfect crystal, for its lattice, in the DFT code (2 atoms): 11 s on 16 vCPUs (AMD EPYC).", "rev-vdW-DF2 single point, with a search for lower electronic states, in the DFT code, 3 runs (128 to 188 atoms): 20 to 29 s each on one H100.", "rev-vdW-DF2 single point, with a search for lower electronic states, in the DFT code (128 atoms): 89 s on 16 vCPUs (AMD EPYC).", "RPBE+D4 stresses of the perfect crystal, for its lattice, in the DFT code (2 atoms): 8 s on 16 vCPUs (AMD EPYC).", "RPBE+D4 single point, with a search for lower electronic states, in the DFT code, 3 runs (128 to 188 atoms): 19 to 25 s each on one H100.", "RPBE+D4 single point, with a search for lower electronic states, in the DFT code (128 atoms): 98 s on 16 vCPUs (AMD EPYC).", "r²SCAN+rVV10 single point, with a search for lower electronic states, in the DFT code, 9 runs (188 atoms): 38 to 81 s each on one H100.", "rev-vdW-DF2 single point, with a search for lower electronic states, in the DFT code, 2 runs (188 atoms): 20 to 24 s each on one H200.", "RPBE+D4 single point, with a search for lower electronic states, in the DFT code, 2 runs (188 atoms): 18 to 23 s each on one H200.", "r²SCAN+rVV10 single point, with a search for lower electronic states, in the DFT code (188 atoms): 57 s on one H200."]}